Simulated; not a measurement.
{"formula": "Cr", "space_group": "Im-3m", "property": "dilute substitutional solute", "of": {"solute": "Al"}, "method": {"name": "r²SCAN supercell, relaxed in a fixed cell and corrected for its strain", "program": "dft", "known_error": "In pure non-magnetic metals, plain r²SCAN missed 22 measured heats of solution by 0.13 eV on average and up to 0.5, 32 changes of volume by 0.6 Å³ and up to 3.8, with transition metals' the worst, and 18 bindings with a vacancy by 0.07 eV and up to 0.2, and all three heats at saturation were 0.3 to 0.7 eV too high; no magnet was checked in this functional."}, "notes": ["One atom of Al took the place of one of Cr in an antiferromagnetic supercell of 64 atoms that repeats every 10.3 Å, and the atoms were relaxed in the fixed cell.", "No site between the atoms was calculated. Each relaxation kept its starting symmetry, so a lower form with less would have been missed. Zero-point motion and the entropy of vibrations are left out.", "The remaining notes are on the crystal's structure and ground state.", "r²SCAN can give a metal moments that are too large, or that the real one lacks, and can choose the wrong order.", "r²SCAN's large moments on Cr made several metals' volumes over 5% too large in our tests."], "caution": "The crystal's structure or ground state is in some doubt; see the notes after the results.", "values": {"replaces": "Cr", "heat_of_solution_from_its_element_eV": -0.53, "heat_of_solution_at_saturation_eV": -0.06, "change_of_volume_Å3_per_solute_atom": 2.1}, "structure": {"cell": {"a": 2.961}, "sites": [["Cr", "2a", 0, 0, 0]], "relaxed_in": "r²SCAN", "starting_structure": "a measured one from the Crystallography Open Database"}, "ground_state": {"method": "r²SCAN", "program": "dft", "energy_above_hull_meV_per_atom": 0, "magnetic_order": "antiferromagnetic"}, "notes_on_the_results": {"notes": ["Its heat of solution is −0.53 eV, counted from fcc Al (space group Fm-3m), so dissolving it gives off heat. At saturation the heat is −0.06 eV, with a chemical potential, counted from the element at 0 K, of −0.46 eV for Al, in equilibrium with solid CrAl (structure by analogy). With little or no cost even then, it may dissolve far beyond the dilute limit, or form a compound that isn't listed.", "Relaxing moves the nearest atoms: 14 Cr by 0.01 Å outwards on average. By the cell's stress and the host's bulk modulus, each atom of Al would swell the crystal by 2.1 Å³, or 17% of a mean atom's volume. The Al has next to no moment.", "The remaining notes are on the crystal's structure and ground state.", "Its volume ends 8% larger than in the measured structure from which it began, which is beyond the usual error.", "Learned potentials relaxed some other structures of this formula and put them higher, and DFT didn't calculate them, so one may still be lower."]}, "run_times": {"this_property": ["Choice of a supercell: 4 s on 16 vCPUs (AMD EPYC).", "r²SCAN single point, 3 runs (2 atoms, 6,912 k-points, spin-polarised): 6 to 7 s each on 4 vCPUs (AMD EPYC), summing to 19 s.", "r²SCAN single point (64 atoms, 6×6×6 k-mesh, spin-polarised): 85 s on 16 vCPUs (AMD EPYC).", "r²SCAN relaxation in a fixed cell, 2 runs (64 atoms, 3×3×3 k-mesh, spin-polarised): 28 s (4 steps) and 29 s (3 steps) on 16 vCPUs (AMD EPYC).", "Together these used 40 vCPU-minutes.", "Its runs, timed or not, include those on the perfect crystal, but not any shared ones behind its elements' energies and its competing phases."]}}